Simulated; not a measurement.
{"formula": "ZnSnSb2", "space_group": "I-42d", "property": "an insulator's onset of absorption, refractive index and limiting solar efficiency", "method": {"name": "an absorption spectrum, starting from the crystal as relaxed in r²SCAN+rVV10", "program": "dft", "settings": {"gap": "own", "wavelength": 589, "thickness": 500}, "run_in": "r²SCAN+rVV10", "by_quantity": ["optical gap: r²SCAN+rVV10 with independent particles and r²SCAN+rVV10's gap, where absorption reaches 1 per μm", "birefringence: r²SCAN+rVV10 with independent particles and r²SCAN+rVV10's gap, at long wavelengths; in size", "electronic permittivity: r²SCAN+rVV10 with independent particles and r²SCAN+rVV10's gap; a mean over directions", "refractive index: r²SCAN+rVV10 with independent particles and r²SCAN+rVV10's gap, at long wavelengths; a mean over directions"], "in_general": "Direct transitions are summed as independent particles, usually on r²SCAN's bands, and all are moved by one shift, to the chosen method's least direct gap. Excitons, local fields, phonons and spin–orbit coupling are left out. Abbe numbers are typically a quarter too high, and absorption near the edge is often only half the measured. The DFT code gives the shifted dielectric function and the gap's transitions, from few k-points, since it interpolates by k·p theory. Our own scripts work out the absorption, indices, Kane energy and a film's limiting efficiency under NREL's ASTM G173 spectrum."}, "values": {"photon_energy_at_which_absorption_reaches_1_per_μm_in_eV": 0.49, "height_of_the_onset_of_absorption_above_the_band_gap_in_eV": 0.25, "Kane_energy_of_the_transition_across_the_least_direct_gap_in_eV": 15.57, "spread_of_the_onset_of_absorption_between_polarisations_in_eV": 0.02, "absorption_coefficient_at_589_nm_in_per_μm": 32.67, "limiting_solar_efficiency_of_a_film_500_nm_thick_in_%": 2.7, "refractive_index_at_589_nm": 3.64, "refractive_index_at_589_nm_if_that_lies_below_the_direct_gap": null, "long-wave_refractive_index_by_independent_particles": 4.21, "electronic_permittivity_by_independent_particles": 17.71, "birefringence_at_589_nm": 0.253, "birefringence_at_589_nm_if_that_lies_below_the_direct_gap": null, "long-wave_birefringence_by_independent_particles": 0.057, "Abbe_number": null}, "structure": {"cell": {"a": 6.28, "c": 12.601}, "sites": [["Zn", "4a", 0, 0, 0], ["Sn", "4b", 0, 0, 0.5], ["Sb", "8d", 0.2233, 0.25, 0.125]], "relaxed_in": "r²SCAN+rVV10", "starting_structure": "a calculated one from the Materials Project"}, "notes_on_the_results": {"notes": ["Optical spectrum by independent particles, in the DFT code with r²SCAN+rVV10, without excitons, local fields, phonons or spin–orbit coupling. The least direct gap is the same as in r²SCAN+rVV10, 0.25 eV. That is also its band gap.", "The transition across r²SCAN+rVV10's least direct gap, at Γ, is allowed: its Kane energy 2|p|²/m is 15.57 eV, as a mean over polarisations (16 across c and 15 along c). That is summed over the 3 transitions within about 0.03 eV of the lowest.", "Averaged over polarisations, absorption reaches 1 per μm (10⁴ cm⁻¹) at 0.49 eV, which is 0.25 eV above the band gap of 0.25 eV, and 10 per μm at 1.33 eV. At 589 nm (2.10 eV) it is 33 per μm.", "The polarisations' onsets lie close together: their spread, from where one reaches 1 per μm to where all do, is 0.02 eV.", "Up to 7 eV, the mean ε₂ has peaks of 18 at 1.7 eV and 20 at 3.6 eV.", "With the ions held, the mean permittivity is 17.71 in the static limit, for a long-wave index of 4.21 and a birefringence of 0.057. At 589 nm the mean refractive index is 3.64 (3.56 across c and 3.81 along c), with a birefringence of 0.253. That photon's energy lies above the direct gap, so the index there is the real part of a complex one, and can change fast with the wavelength. The mean index rises by 0.3640 from 656 to 486 nm, for an Abbe number of 7.3, which doesn't count, since the crystal absorbs at or near those wavelengths.", "Sunlight (AM1.5G) offers 69.0 mA/cm² above the band gap of 0.25 eV, of which a film 500 nm thick on a mirror, with no reflection at its front, absorbs 64.4. With only the radiative loss of a perfect absorber with that gap, the film's efficiency would be 2.7%."]}, "run_times": {"this_calculation": ["r²SCAN+rVV10 single point with independent-particle optics, 2 runs (8 atoms, 147 k-points): 33 s (1 k-point for the optics, 12 empty bands) and 4.3 min (44 empty bands) on 4 vCPUs (AMD EPYC)."]}}